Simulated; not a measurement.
{"formula": "Cu2CdSiTe4", "space_group": "I-42m", "property": "orbital make-up of the electronic states", "method": {"name": "r²SCAN+rVV10, with Löwdin's projections of the states", "program": "our DFT code", "known_error": "In our tests on 61 crystals, our DFT code and VASP agreed within 0.05 eV on a centre and 1 point on a share nine times in ten, but another choice of orbitals often changes a share by 10 to 60% of itself, and typically moves a centre by 0.1 eV, or by 0.3 for an early metal's d and 0.7 for a metal's p."}, "notes": ["Our DFT code projects the states on free atoms' orbitals, made orthogonal by Löwdin's method, and our own script averages over energy, so counts and shares are approximate.", "A shell's centre is the mean energy of the middle 80% of its filled states, over all its element's atoms, and its marks are the means around their 10% and 90% points. Its count includes its share of the bonds, so a formally empty shell has one too.", "In our tests against measurement (in arXiv:1505.05245 and arXiv:2007.11150), r²SCAN put the d states of Zn and Cd 1.6 to 3.2 eV too high.", "Energies are from the valence-band top, and states are counted down to −12 eV, or −17 for Cd 4d, Si 3p, Te 5s and Te 5p. A shell may have gaps between its marks, so its centre is a mean and needn't be a level. Weight in a distant band can pull a mark far out, and the centre too.", "The shares of the highest filled and the lowest empty state are means over any states that are degenerate with them. Those within 0.3 eV can differ, since a flatter band nearby can outweigh that state.", "These states are calculated without spin–orbit coupling, which would split Te 5p.", "The remaining notes are on the crystal's structure and ground state.", "r²SCAN+rVV10 puts Cu's and Ag's filled d levels too high, so such a compound's gap is typically 0.6 to 1.1 eV too narrow, and can close.", "With spin–orbit coupling a gap in r²SCAN+rVV10 is usually too narrow, so it needn't be nearer the real one than the gap without."], "caution": "Some of these results are doubtful; see the notes after them.", "values": {"filled_shells": {"Cu 3d": {"electrons_per_atom": 9.8, "centre_eV": -2.32, "lower_mark_eV": -3.5, "upper_mark_eV": -1.2}, "Cd 4d": {"electrons_per_atom": 10.0, "centre_eV": -9.11, "lower_mark_eV": -9.2, "upper_mark_eV": -9.0}, "Si 3p": {"electrons_per_atom": 2.5, "centre_eV": null, "lower_mark_eV": null, "upper_mark_eV": -1.9}, "Te 5s": {"electrons_per_atom": 1.8, "centre_eV": -11.78, "lower_mark_eV": -13.0, "upper_mark_eV": -7.0}, "Te 5p": {"electrons_per_atom": 4.6, "centre_eV": -3.31, "lower_mark_eV": -5.8, "upper_mark_eV": -0.9}}, "shares_within_0.3_eV_of_the_valence_band_top_percent": {"Te 5p": 62, "Cu 3d": 31, "Si 3p": 1, "Te 5s": 1, "the rest": 4}, "shares_within_0.3_eV_of_the_conduction_band_bottom_percent": {"Te 5p": 40, "Te 5s": 8, "Cu 3d": 4, "Si 3p": 2, "the rest": 46}, "shares_of_the_highest_filled_state_percent": {"Te 5p": 62, "Cu 3d": 30, "Te 5s": 2, "Si 3p": 1, "Cd 4d": 1, "the rest": 4}, "shares_of_the_lowest_empty_state_percent": {"Te 5p": 36, "Te 5s": 9, "Cu 3d": 4, "Si 3p": 2, "the rest": 50}}, "structure": {"cell": {"a": 6.117, "c": 11.784}, "sites": [["Cu", "4d", 0, 0.5, 0.25], ["Cd", "2a", 0, 0, 0], ["Si", "2b", 0, 0, 0.5], ["Te", "8i", 0.2299, 0.2299, 0.3651]], "relaxed_in": "r²SCAN+rVV10", "starting_structure": "a calculated one from the Materials Project"}, "ground_state": {"method": "r²SCAN+rVV10", "program": "our DFT code", "energy_above_hull_meV_per_atom": 6, "magnetic_order": "none"}, "notes_on_the_results": {"notes": ["Part of Si 3p lies far down, among the s bands, which pull its lower mark down to −11.9 eV, and can pull its centre too, which comes out at −5.40 eV, so neither is given as a value.", "The rest of the states lies in shells that aren't named, such as most elements' outer s, or in no orbital, as between the atoms. At the conduction-band bottom it is so large that the named shells are a poor description. Most metals' empty p shells aren't projected on, so their neighbours' counts and shares take in part of that weight."]}, "run_times": {"this_property": ["Our DFT code, r²SCAN+rVV10 single point with density of states (8 atoms, 6×6×6 k-mesh, 10×10×10 k-mesh for the density of states): 18 s on 16 vCPUs (AMD EPYC)."]}}